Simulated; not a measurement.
{"formula": "MnNi3", "space_group": "P6_3/mmc", "property": "electric field gradients and quadrupole couplings", "method": {"name": "r²SCAN", "program": "dft", "known_error": "In our tests on 74 crystals, none a known magnet or with a U, 83 quadrupole couplings lay typically 10% from the measured ones, but small ones can be far off, and in four salts with nearly degenerate d orbitals Fe's Mössbauer splittings were mostly 1.6 to 3 times too large."}, "notes": ["The gradients are those of the magnetic state, whose order, uneven filling of the orbitals or slight distortion can give a site a gradient or an asymmetry that the structure's symmetry forbids.", "The remaining notes are on the crystal's structure and ground state.", "r²SCAN can give a metal moments that are too large, or that the real one lacks, and can choose the wrong order."], "caution": "Some of these results are doubtful; see the notes after them.", "values": {"sites": null}, "structure": {"cell": {"a": 5.036, "c": 4.093}, "sites": [["Mn", "2c", "1/3", "2/3", 0.25], ["Ni", "6h", 0.837, 0.674, 0.25]], "relaxed_in": "r²SCAN", "starting_structure": "a calculated one from the Alexandria database"}, "ground_state": {"method": "r²SCAN", "program": "dft", "energy_above_hull_meV_per_atom": 32, "magnetic_order": "ferromagnetic"}, "notes_on_the_results": {"notes": ["The gradients are for atoms at rest. Vzz is the tensor's principal value of largest size, in 10²¹ V/m², and η its asymmetry. C_Q is the size of eQVzz/h, for ⁵⁵Mn, which has spin 5/2 and Q = +330 mb (Stone, IAEA, INDC(NDS)-0833, 2021). None is given as a value, since a gradient at Mn didn't settle.", "The gradient at Mn didn't settle, since its Vzz of about +0.25 changes by 0.07 on a coarser mesh of k-points.", "Vzz at other sites: Ni +0.64.", "At another element's site that isn't called unsure, a coarser mesh of k-points may change the gradient by up to a quarter, or by 0.04 × 10²¹ V/m² where it is small.", "The remaining notes are on the crystal's structure and ground state.", "The crystal lies 32 meV per atom above another structure of this formula, a measured one (COD 1523338) in space group Pm-3m."]}, "run_times": {"this_property": ["r²SCAN single point with electric field gradients, 2 runs (8 atoms, spin-polarised): 36 s (2,704 k-points) and 65 s (5,120 k-points) on 16 vCPUs (AMD EPYC)."]}}